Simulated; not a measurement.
{"formula": "Ag2ZnZr2F14", "space_group": "C2/m", "property": "relaxed structure and formation energy", "method": {"name": "r²SCAN", "program": "dft", "known_error": "On oxides and halides in our tests, it missed measured formation enthalpies by 0.07 eV per atom and volumes by 1% on average. Its competing phases and elements may have used any of our builds. Put on one zero, their energies agreed within 0.13 meV per atom in nine of ten, but about one magnetic run in fifty ended in another state."}, "notes": ["The hull is built from a list of measured and predicted phases of these elements, in the same method. Most of those were relaxed by a learned potential and then loosely by DFT, which in a few left the potential's cell as it was.", "In our tests the cohesive energies of 22 transition metals missed by 0.4 eV per atom on average, and a compound carries its elements' errors in proportion.", "A label such as F1 counts that element's sites, in the structure's order.", "The formation energy is relative to fcc Ag, hcp Zn, ω-Zr (lower in r²SCAN than its usual form) and F₂ molecules.", "Our list of phases has no other structure of this formula, so none was compared.", "Its gap is called direct or indirect in the zone of the magnetic cell, which is twice as large as the crystal's primitive cell and folds its bands.", "r²SCAN can choose the wrong magnetic order, or give one to a crystal that really has none."], "caution": "Some of these results are doubtful; see the notes after them.", "values": {"formation_energy_eV_per_atom": -2.95, "energy_above_hull_meV_per_atom": 7, "cohesive_energy_eV_per_atom": 4.58, "band_gap_eV": 1.09, "gap_is_direct": false, "least_direct_gap_eV": 1.16, "density_g_per_cm3": 4.42, "volume_Å3_per_atom": 14.44, "magnetic_order": "antiferromagnetic", "kind_of_order_is_decided_in_this_method": true, "net_moment_μB_per_formula_unit": 0.0, "dimensions_of_bonding": 3, "is_polar": false, "nearest_neighbours_Å": {"Zr–F": 2.0, "Zn–F": 2.01, "Ag–F": 2.02}, "neighbours": {"Ag": "8 F (4 at 2.02 to 2.13 and 4 at 2.67 to 2.77 Å) [distorted AgF₈ hexagonal bipyramid]", "Zn": "6 F (4 at 2.01 and 2 at 2.04 Å) [ZnF₆ octahedron, angles 84 to 96°]", "Zr": "7 F at 2.00 to 2.10 Å [ZrF₇ pentagonal bipyramid]", "F1": "2 Zr at 2.10 Å (180° apart)", "F2": "2 Ag at 2.02 Å (180° apart)", "F3": "1 Zr at 2.00 Å and 1 Zn at 2.04 Å (Zr–F–Zn 174°)", "F4": "1 Zr at 2.02 Å and 1 Ag at 2.12 Å (Zr–F–Ag 176°)", "F5": "1 Zn at 2.01 Å, 1 Zr at 2.07 Å (Zn–F–Zr 148°) and 1 Ag at 2.77 Å", "F6": "1 Zr at 2.10 Å and 2 Ag at 2.13 and 2.67 Å"}, "shortest_distances_of_other_pairs_Å": {"Ag–Zr": 3.79, "Ag–Zn": 3.92, "Zn–Zr": 3.93}, "lowest_mixture_of_other_formulas": [{"formula": "ZrF4", "space_group": "P2_1/c", "share_of_atoms": 0.526, "formation_energy_eV_per_atom": -4.045, "structure_is_from": "the Materials Project"}, {"formula": "AgF2", "space_group": "Pbca", "share_of_atoms": 0.316, "formation_energy_eV_per_atom": -1.328, "structure_is_from": "the Materials Project"}, {"formula": "ZnF2", "space_group": "P4_2/mnm", "share_of_atoms": 0.158, "formation_energy_eV_per_atom": -2.591, "structure_is_from": "the Materials Project"}], "energy_above_that_mixture_meV_per_atom": 7}, "structure": {"cell": {"a": 9.021, "b": 6.643, "c": 9.157, "beta": 91}, "sites": [["Ag", "4i", 0.1915, 0, 0.3881], ["Zn", "2a", 0, 0, 0], ["Zr", "4i", 0.392, 0, 0.7946], ["F", "2b", 0, 0.5, 0], ["F", "2c", 0, 0, 0.5], ["F", "4i", 0.1926, 0, 0.8866], ["F", "4i", 0.4011, 0, 0.2871], ["F", "8j", 0.0847, 0.202, 0.1428], ["F", "8j", 0.1835, 0.32, 0.3796]], "relaxed_in": "r²SCAN", "before_relaxation": {"source": "a calculated one from the Materials Project", "space_group": "C2/m", "cell": {"a": 8.987, "b": 6.718, "c": 9.431, "beta": 90.94}, "sites": [["Ag", "4i", 0.1925, 0, 0.3844], ["Zn", "2a", 0, 0, 0], ["Zr", "4i", 0.3843, 0, 0.8019], ["F", "2b", 0, 0.5, 0], ["F", "2c", 0, 0, 0.5], ["F", "4i", 0.165, 0, 0.8554], ["F", "4i", 0.4052, 0, 0.2766], ["F", "8j", 0.1141, 0.2062, 0.124], ["F", "8j", 0.1782, 0.318, 0.3746]]}}, "notes_on_the_results": {"notes": ["A learned potential took the first steps in at least one of the crystal's relaxations, and DFT finished the one that gave this structure. No distortion of lower symmetry was looked for, except any that an order of spins or orbitals brings, so the crystal may be unstable against one.", "Through its 8 F, Ag shares edges with 2 Ag, 1 Zn and 3 Zr, and corners with 1 Ag and 1 Zr. Through its 6 F, Zn shares edges with 2 Ag, and corners with 6 Zr. Through its 7 F, Zr shares edges with 3 Ag, and corners with 1 Ag, 3 Zn and 1 Zr.", "The relaxed crystal is itself among the listed phases, one from the Materials Project, and the Materials Project or the COD lists a sample in its space group.", "Without a U, the gap in r²SCAN of a compound with moments on an open d shell can be several times too narrow."]}, "run_times": {"relaxation_and_ground_state": ["r²SCAN single point, 9 runs (19 atoms): from 8 s (48 k-points, light settings) to 20 s (48 k-points, spin-polarised, light settings) on 4 vCPUs (AMD EPYC), summing to 1.9 min.", "r²SCAN single point, 17 runs: from 7 s (19 atoms, 128 k-points) to 58 s (76 atoms, 32 k-points, spin-polarised) on 16 vCPUs, summing to 4.8 min.", "r²SCAN relaxation, 6 runs: from 10 s (19 atoms, 96 k-points, 5 steps) to 59 s (76 atoms, 8 k-points, spin-polarised, 5 steps) on 16 vCPUs (AMD EPYC), summing to 2.2 min.", "r²SCAN single point with band energies, 3 runs (38 atoms, 64 k-points, spin-polarised): from 49 s (bands at 30 k-points) to 61 s (bands at 103 k-points) on 16 vCPUs (AMD EPYC), summing to 2.7 min.", "Together these used 2.7 vCPU-hours."]}}